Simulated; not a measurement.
{"formula": "YHf2Rh2", "space_group": "I4/mmm", "property": "plasma frequency and Fermi velocity", "method": {"name": "r²SCAN", "program": "The DFT code and BoltzTraP2 26.3.1", "known_error": "In our tests on 28 metals, its plasma frequencies missed the measured ones by 13% in the median and were mostly too high, most of all in the magnets Fe and FeSn, at 1.7 and 2.6 times the measured."}, "notes": ["BoltzTraP2 interpolated the bands from 1183 irreducible k-points. The sums over the Fermi surface are at 300 K, without spin–orbit coupling. The plasma frequency is Drude's, unscreened. All electrons are taken to have one mean free path λ, which isn't calculated. Correlations that make electrons heavier are left out."], "structure": {"cell": {"a": 4.45, "c": 10.823}, "sites": [["Y", "2a", 0, 0, 0], ["Hf", "4d", 0, 0.5, 0.25], ["Rh", "4e", 0, 0, 0.3823]], "relaxed_in": "r²SCAN", "starting_structure": "a calculated one from the Alexandria database"}, "values": {"plasma_frequency_eV": 3.21, "rms_fermi_velocity_1e5_m_per_s": 2.97, "resistivity_times_mean_free_path_1e-16_ohm_m2": 16.3, "lowest_plasma_frequency_eV": 3.1, "highest_plasma_frequency_eV": 3.41, "resistivity_times_mean_free_path_along_best_axis_1e-16_ohm_m2": 15.2, "resistivity_times_mean_free_path_along_worst_axis_1e-16_ohm_m2": 17.0}, "ground_state": {"method": "r²SCAN", "program": "dft", "energy_above_hull_meV_per_atom": 84, "magnetic_order": "none"}, "notes_on_the_results": {"notes": ["The plasma frequency is 3.10 eV in the ab plane and 3.41 along c, with a root mean square of 3.21. On their own k-mesh, these sums have 0.95 states per eV and atom at the Fermi level.", "The resistivity times λ is 17.0 × 10⁻¹⁶ Ω m² in the ab plane and 15.2 along c, with a harmonic mean of 16.3."]}, "run_times": {"this_property": ["r²SCAN single point with band energies, 5 runs (5 atoms, 400 k-points): from 12 s (bands at 89 k-points) to 42 s (bands at 320 k-points) on 4 vCPUs (Intel Xeon), summing to 2.1 min.", "r²SCAN single point with band energies, 2 runs (5 atoms, 400 k-points): 10 s (bands at 1,183 k-points) and 11 s (bands at 444 k-points) on 16 vCPUs.", "BoltzTraP2, band interpolation and Boltzmann transport, 4 runs (5 atoms, 4 bands): from 3 s (89 irreducible k-points) to 9 s (1,183 irreducible k-points) on 4 vCPUs (AMD EPYC), summing to 21 s.", "Together these used 15 vCPU-minutes."]}}